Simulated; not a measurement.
{"formula": "PbO", "space_group": "Pbcm", "property": "point defect", "of": {"defect": "O vacancy"}, "method": {"name": "HSE06 supercell at one k-point, with the atoms held where r²SCAN+rVV10 left them after a search in PBEsol, and corrected for its size", "program": "VASP 6.6.1, with our DFT code for the band gap and the permittivities, and pydefect 0.10.1 for the correction", "known_error": "Seven anion vacancies' levels were 0.5 eV from measured ones on average."}, "notes": ["Charges from +2 to −2 were calculated, in a supercell of 64 atoms whose images lie 11.1 Å apart. There, at one mean-value k-point, away from Γ, VASP relaxed 13 defect structures with PBEsol, and then, with r²SCAN+rVV10, the best at each charge that the defect held. A relaxation stops, often at its first step in the second functional, once it is predicted to gain under 4 meV more in the first or 8 meV in the second, and that gain is counted. One that runs out of steps may have up to 50 meV left. The size correction (after Kumagai and Oba) uses a static permittivity of 9 to over 200 by axis.", "In such a compound of Pb, HSE06's gap may be too wide as well as too narrow, and the levels' depths err with it.", "The remaining notes are on the crystal's structure and ground state.", "The gap in r²SCAN+rVV10 is typically 20 to 30% too narrow, by our tests.", "With spin–orbit coupling a gap in r²SCAN+rVV10 is usually too narrow, so it needn't be nearer the real one than the gap without."], "structure": {"cell": {"a": 5.93, "b": 5.509, "c": 4.706}, "sites": [["Pb", "4d", 0.2298, 0.0109, 0.25], ["O", "4d", 0.1329, 0.407, 0.25]], "relaxed_in": "r²SCAN+rVV10", "starting_structure": "a measured one from the Crystallography Open Database"}, "values": {"host_band_gap_eV": 2.96, "stable_charges": [2, 0], "further_charges_may_be_stable": true, "transition_levels": [{"charges": "+2/0", "above_valence_band_eV": 1.99, "below_conduction_band_eV": 0.97}]}, "ground_state": {"method": "r²SCAN+rVV10", "program": "our DFT code", "energy_above_hull_meV_per_atom": 0, "magnetic_order": "none"}, "notes_on_the_results": {"notes": ["VASP then ran HSE06 on five of the defect's structures and on the perfect cell, with the atoms held. Those are the states that were stable in r²SCAN or might become so, and the hybrid hasn't tested any other charge. The valence-band top is the perfect cell's highest level, moved by r²SCAN's step from its k-point to the true top, and the gap of 3.0 eV is HSE06's by our DFT code. These values leave out spin–orbit coupling, which narrows the ground state's gap by 0.12 eV.", "As the Fermi level rises through the gap, the defect's charge goes from +2 to 0. (+2/0) lies 1.99 eV above the valence-band top and 0.97 eV below the conduction-band bottom. It takes more than one electron at once, but there the charge +1 lies 0.07 eV higher, so near that a negative U isn't shown. No negative state was found to be stable in the gap (though the crossing (0/−2) lies only 0.17 eV inside the conduction band).", "Counting from the valence-band top, the study from r²SCAN+rVV10's energies, in the same gap, has (+2/0) at 1.91 eV.", "At a charge of +2, its 4 nearest Pb (at first 2.23 to 2.46 Å away) move by 0.1 to 0.4 Å outwards. At a charge of 0, its 4 nearest Pb (at first 2.23 to 2.46 Å away) move by up to 0.1 Å outwards and 0.3 Å inwards."]}, "run_times": {"this_property": ["Our DFT code, r²SCAN single point, 2 runs (8 atoms): 4 s (240 k-points) and 5 s (72 k-points) on 4 vCPUs (AMD EPYC 9R45).", "Our DFT code, r²SCAN single point with band energies, 5 runs (8 atoms): from 4 s (72 k-points, bands at 15 k-points) to 12 s (72 k-points, bands at 49 k-points) on 4 vCPUs, summing to 36 s.", "Our DFT code, HSE06 single point with band energies (8 atoms, 64 k-points, bands at 5 k-points): 53 s on 16 vCPUs (AMD EPYC).", "Our DFT code, r²SCAN DFPT Γ-point phonons, permittivity and Born charges with their ground state (8 atoms, 96 k-points, further k-points of its own for the field's response): 20 s on 16 vCPUs (AMD EPYC).", "Our DFT code, r²SCAN DFPT Γ-point phonons with their ground state (8 atoms, 384 k-points): 33 s on 16 vCPUs (AMD EPYC).", "pydefect, finite-size charge corrections, 18 runs: 2 to 5 s each on 4 vCPUs (AMD EPYC), summing to 59 s.", "Its runs, timed or not, include those on the perfect crystal, and the semilocal search for the defect's structures."]}}